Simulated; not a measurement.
{"material": "amorphous BTaO₄ on monolayer WS₂", "family": "amorphous insulators on monolayer channels", "design": {"channel": "WS2", "host": "Ta", "guest": "B", "share": 0.5, "nitrogen": 0}, "what": "one periodic stack of amorphous BTaO₄ and monolayer WS₂, with two interfaces", "formula": "Ta20W12B20H8O84S24", "method": "A stack is periodic, with one perfect trigonal prismatic sheet of 12 formula units between the two faces of a film of the insulator. The film was melted and quenched alone by the learned potential PET-MAD, with every mass set to 25 u, and four hydrogens on each face, which extra anions balance (two H₂O in an oxide). Restraints kept it within 21 Å, the anions apart, and each hydrogen on an anion near its face. That potential, with D3's dispersion, laid the sheet on the film and set the stack's height. Then r²SCAN+rVV10 relaxed its atoms for up to about eight steps at Γ, and r²SCAN at one other k-point lined up the sheet and the film's middle by the potentials at their atoms. The insulator's edges are medians over 6 cells of the glass alone, which PET-MAD quenched and r²SCAN relaxed. They are from PBE0 with 1/ε∞ of exact exchange, in one snapshot of PET-MAD's zero-point and 300 K vibrations. The sheet is cut from the 2H crystal, as r²SCAN+rVV10 relaxes that. Its edges are the free sheet's in HSE06, each moved as spin–orbit coupling moves r²SCAN's. The code is our DFT code, but for the crystal, the spin–orbit shifts and the glass's ε∞, which are VASP's.", "check_against_measurements": {"summary": "This method failed its check, against 20 barriers for holes by photoemission on MoS₂ and WS₂ of one or more layers. A change of insulator was 1.31 eV off (root mean square), where 0.5 was allowed and predicting no change gives 1.28. The values were 1.0 eV off, and the worst, one each of TiO₂ and ZnO, 2.5 eV. Three changes of channel on silica were 0.95 eV off, against 0.57. Six conduction edges by internal photoemission were from 0.4 eV too low to 1.4 eV too high. These figures are from before hydrogen was tethered to the anions in the melt. The channel's gap, which the barrier for electrons subtracts, is unchecked, as are the density, the permittivity and the bonds.", "properties": {}}, "caveats": ["The barriers rest on the dipoles of the film's faces, which the potential and the assumed amount of hydrogen set, and the standard errors leave that out. The potential feels no long-range field, and nothing keeps a film unpolarised. So a stack's barriers are for the film's middle, between faces whose own can differ by 2 eV. An insulator that is grown on a sheet may meet it quite differently, and its screening of the sheet's gap isn't included.", "A stack has a gap if r²SCAN gives it over 0.3 eV at its one k-point. The others are averaged in, and the mean is unsound if they are the majority.", "By our own rule, a cell is partly crystallised if its cations' strongest Bragg peak is over half a perfect crystal's. Glassy ones have 0.15 to 0.4 of it, and some lie between.", "The hybrid's gaps of these glasses can miss those of real films by about 2 eV either way. Silica's is 9.9 eV against a measured 8.9 (Afanas'ev and Stesmans, 2000).", "The quick quench leaves defects in some films, such as molecules of water, or silicon with under four anions."], "this_stack": {"electron_barrier_ev": 1.144, "hole_barrier_ev": 3.289, "r2scan_gap_at_one_k_point_ev": 2.336}, "mean_of_all_stacks": {"electron_barrier_ev": 1.041, "hole_barrier_ev": 3.39, "percent_with_a_gap": 100.0}, "partly_crystallised": false, "strongest_bragg_peak_of_the_cations": 0.223, "closest_pair_across_without_hydrogen": {"atoms": "S–O", "angstrom": 3.09}, "hydrogens_on_no_anion": 0, "oxygens_with_two_or_more_hydrogens": 2, "quench_ps": 14.7, "structure_from_learned_potential": {"lattice_angstrom": [[10.97, 0.0, 0.0], [-5.485, 9.5, 0.0], [0.0, 0.0, 28.191]], "sites_fractional": [["W", 0.1662, 0.6748, 0.0523], ["S", 0.8326, 0.3408, 0.9963], ["S", 0.834, 0.3435, 0.1069], ["W", 0.3329, 0.009, 0.0528], ["S", 0.0005, 0.6759, 0.9964], ["S", 0.9978, 0.6739, 0.1063], ["W", 0.1662, 0.175, 0.0524], ["S", 0.8327, 0.8418, 0.9965], ["S", 0.8331, 0.8418, 0.1074], ["W", 0.3331, 0.5085, 0.0525], ["S", 0.9997, 0.1747, 0.9967], ["S", 0.9992, 0.1753, 0.1075], ["W", 0.4993, 0.8414, 0.0525], ["S", 0.1671, 0.5091, 0.9969], ["S", 0.166, 0.509, 0.1077], ["W", 0.4995, 0.3422, 0.0528], ["S", 0.1671, 0.0087, 0.997], ["S", 0.1654, 0.0078, 0.1077], ["W", 0.6658, 0.675, 0.0521], ["S", 0.3332, 0.3417, 0.9971], ["S", 0.3324, 0.3417, 0.1081], ["W", 0.833, 0.0084, 0.0521], ["S", 0.4991, 0.6754, 0.9969], ["S", 0.4997, 0.6757, 0.1078], ["W", 0.6665, 0.1759, 0.0523], ["S", 0.3327, 0.842, 0.9976], ["S", 0.3325, 0.8418, 0.1078], ["W", 0.8321, 0.5079, 0.0514], ["S", 0.4996, 0.1762, 0.9977], ["S", 0.5002, 0.1754, 0.1081], ["W", 0.9993, 0.8422, 0.0519], ["S", 0.6649, 0.5079, 0.9966], ["S", 0.6673, 0.5093, 0.1075], ["W", 0.9999, 0.3418, 0.052], ["S", 0.6653, 0.0085, 0.997], ["S", 0.6662, 0.0088, 0.1074], ["O", 0.946, 0.5133, 0.4931], ["O", 0.2836, 0.1502, 0.5709], ["O", 0.8319, 0.6582, 0.4393], ["O", 0.6863, 0.1037, 0.5632], ["Ta", 0.714, 0.1447, 0.4916], ["B", 0.25, 0.7345, 0.375], ["O", 0.4639, 0.0289, 0.9058], ["O", 0.1631, 0.2572, 0.3508], ["B", 0.0254, 0.4549, 0.7974], ["O", 0.3126, 0.3628, 0.5998], ["B", 0.7233, 0.6486, 0.571], ["O", 0.1211, 0.4695, 0.5292], ["B", 0.6629, 0.1017, 0.3814], ["Ta", 0.3511, 0.2855, 0.7751], ["Ta", 0.4204, 0.0049, 0.3105], ["O", 0.8175, 0.941, 0.4197], ["Ta", 0.8079, 0.8331, 0.7829], ["O", 0.7393, 0.9712, 0.7887], ["Ta", 0.2393, 0.7485, 0.8057], ["O", 0.3009, 0.0827, 0.3347], ["O", 0.3148, 0.8155, 0.3371], ["O", 0.0728, 0.5698, 0.8246], ["Ta", 0.0317, 0.5315, 0.311], ["O", 0.0906, 0.4691, 0.7533], ["O", 0.5256, 0.0401, 0.3727], ["Ta", 0.3153, 0.651, 0.5414], ["O", 0.7783, 0.7282, 0.612], ["O", 0.0907, 0.217, 0.5488], ["O", 0.434, 0.8824, 0.6472], ["O", 0.3983, 0.3515, 0.7097], ["B", 0.4705, 0.3081, 0.6817], ["O", 0.4092, 0.93, 0.7883], ["O", 0.2445, 0.8566, 0.8566], ["Ta", 0.7135, 0.1867, 0.2688], ["O", 0.3603, 0.6696, 0.8087], ["O", 0.8924, 0.5779, 0.3397], ["O", 0.1108, 0.6714, 0.2654], ["Ta", 0.7569, 0.4908, 0.4873], ["O", 0.6791, 0.3021, 0.5061], ["O", 0.5578, 0.6398, 0.7952], ["O", 0.2826, 0.0947, 0.7413], ["B", 0.3434, 0.2611, 0.6045], ["O", 0.7541, 0.989, 0.4941], ["O", 0.7046, 0.2071, 0.2025], ["Ta", 0.1363, 0.112, 0.5078], ["O", 0.6795, 0.1871, 0.6592], ["O", 0.7591, 0.1317, 0.3439], ["O", 0.8201, 0.1099, 0.873], ["O", 0.4134, 0.5822, 0.505], ["O", 0.8389, 0.1042, 0.2727], ["O", 0.883, 0.1794, 0.7273], ["O", 0.0031, 0.9068, 0.6733], ["O", 0.8705, 0.3745, 0.2844], ["O", 0.7939, 0.5983, 0.5465], ["B", 0.6215, 0.5557, 0.789], ["B", 0.5293, 0.5655, 0.5153], ["Ta", 0.7586, 0.148, 0.7899], ["O", 0.6525, 0.1726, 0.7425], ["O", 0.5574, 0.9862, 0.2737], ["O", 0.3057, 0.7845, 0.4198], ["Ta", 0.1407, 0.925, 0.7208], ["Ta", 0.7795, 0.134, 0.6182], ["B", 0.8271, 0.0695, 0.3187], ["O", 0.2099, 0.2175, 0.4569], ["B", 0.413, 0.5821, 0.8021], ["O", 0.7194, 0.1459, 0.4253], ["O", 0.5942, 0.6266, 0.5578], ["O", 0.7046, 0.3973, 0.4194], ["B", 0.2185, 0.3902, 0.3339], ["B", 0.9921, 0.4238, 0.5055], ["O", 0.6565, 0.9118, 0.6317], ["O", 0.9204, 0.3226, 0.8099], ["O", 0.5687, 0.2086, 0.2966], ["O", 0.3287, 0.4401, 0.8008], ["O", 0.2547, 0.7601, 0.512], ["O", 0.911, 0.283, 0.4979], ["O", 0.131, 0.333, 0.6635], ["O", 0.3998, 0.7309, 0.2198], ["O", 0.5972, 0.5554, 0.3601], ["O", 0.8708, 0.9864, 0.3385], ["O", 0.5482, 0.415, 0.79], ["Ta", 0.4242, 0.0443, 0.8404], ["O", 0.5028, 0.0175, 0.4863], ["B", 0.3375, 0.9205, 0.6355], ["O", 0.9094, 0.0647, 0.6312], ["O", 0.1222, 0.8045, 0.198], ["O", 0.7621, 0.6382, 0.7818], ["O", 0.4111, 0.3343, 0.3853], ["B", 0.639, 0.2224, 0.7001], ["Ta", 0.3244, 0.9169, 0.4645], ["O", 0.747, 0.8248, 0.7141], ["Ta", 0.7579, 0.5539, 0.3846], ["B", 0.5186, 0.8591, 0.6172], ["O", 0.9388, 0.3113, 0.6046], ["O", 0.3595, 0.1708, 0.8275], ["Ta", 0.1343, 0.3676, 0.5946], ["B", 0.2849, 0.0254, 0.5623], ["O", 0.9587, 0.9717, 0.4891], ["Ta", 0.8257, 0.8763, 0.6544], ["O", 0.471, 0.7952, 0.5748], ["O", 0.828, 0.8519, 0.8498], ["O", 0.2857, 0.0355, 0.4295], ["O", 0.3616, 0.4867, 0.3388], ["B", 0.9142, 0.9785, 0.3834], ["Ta", 0.2416, 0.1516, 0.3834], ["B", 0.1788, 0.8019, 0.2411], ["O", 0.5762, 0.4977, 0.488], ["O", 0.9943, 0.9148, 0.7659], ["O", 0.1476, 0.2215, 0.7626], ["Ta", 0.07, 0.3023, 0.7253], ["O", 0.2439, 0.5656, 0.6025], ["O", 0.2853, 0.9211, 0.2583], ["O", 0.4289, 0.2518, 0.6371], ["O", 0.6236, 0.1469, 0.8331], ["O", 0.1436, 0.7755, 0.7538], ["O", 0.1287, 0.6093, 0.3715], ["O", 0.0457, 0.0042, 0.3905], ["O", 0.2207, 0.9789, 0.5186], ["B", 0.8403, 0.9643, 0.4671], ["O", 0.2464, 0.9158, 0.668], ["B", 0.4543, 0.4572, 0.362], ["O", 0.1372, 0.4352, 0.3106], ["O", 0.5859, 0.3107, 0.7005], ["O", 0.3357, 0.9623, 0.5893], ["H", 0.7085, 0.1437, 0.1797], ["H", 0.3799, 0.6625, 0.2444], ["H", 0.4615, 0.8196, 0.2357], ["H", 0.0456, 0.7135, 0.1893], ["H", 0.3903, 0.9564, 0.925], ["H", 0.8245, 0.9247, 0.868], ["H", 0.7366, 0.0956, 0.8897], ["H", 0.8941, 0.2006, 0.8838]]}, "structure_after_r2scan": {"lattice_angstrom": [[10.97, 0.0, 0.0], [-5.485, 9.5, 0.0], [0.0, 0.0, 28.191]], "sites_fractional": [["W", 0.1558, 0.6828, 0.0471], ["S", 0.8226, 0.3493, 0.9908], ["S", 0.8238, 0.3514, 0.1022], ["W", 0.3231, 0.0172, 0.0473], ["S", 0.9899, 0.6838, 0.991], ["S", 0.9879, 0.6822, 0.1019], ["W", 0.1565, 0.1834, 0.047], ["S", 0.8232, 0.8507, 0.9912], ["S", 0.8233, 0.8499, 0.1027], ["W", 0.3232, 0.5172, 0.0471], ["S", 0.9898, 0.1832, 0.9913], ["S", 0.9901, 0.1841, 0.1027], ["W", 0.4896, 0.8497, 0.0474], ["S", 0.1567, 0.517, 0.9912], ["S", 0.156, 0.5165, 0.1028], ["W", 0.4896, 0.3506, 0.0472], ["S", 0.157, 0.0171, 0.9913], ["S", 0.1561, 0.0167, 0.1028], ["W", 0.6564, 0.6837, 0.0469], ["S", 0.3231, 0.3504, 0.9915], ["S", 0.3228, 0.3503, 0.1028], ["W", 0.8236, 0.0169, 0.0472], ["S", 0.4896, 0.6838, 0.9913], ["S", 0.4901, 0.6833, 0.1029], ["W", 0.6563, 0.184, 0.047], ["S", 0.3225, 0.8495, 0.9921], ["S", 0.3227, 0.8497, 0.1029], ["W", 0.8224, 0.5165, 0.0463], ["S", 0.4895, 0.1846, 0.9918], ["S", 0.4897, 0.1839, 0.103], ["W", 0.9899, 0.8505, 0.0468], ["S", 0.6553, 0.5167, 0.9911], ["S", 0.657, 0.5174, 0.1025], ["W", 0.9898, 0.3503, 0.0467], ["S", 0.657, 0.0168, 0.9919], ["S", 0.6565, 0.017, 0.1028], ["O", 0.9547, 0.5097, 0.4946], ["O", 0.3061, 0.1655, 0.5687], ["O", 0.8416, 0.6565, 0.4421], ["O", 0.6947, 0.1005, 0.5642], ["Ta", 0.7203, 0.1423, 0.4925], ["B", 0.2521, 0.7307, 0.3774], ["O", 0.4879, 0.0175, 0.9008], ["O", 0.1726, 0.2585, 0.3526], ["B", 0.0226, 0.4516, 0.7971], ["O", 0.3237, 0.3719, 0.5998], ["B", 0.7338, 0.6496, 0.5725], ["O", 0.1302, 0.4648, 0.5297], ["B", 0.6682, 0.0969, 0.3826], ["Ta", 0.3448, 0.2807, 0.7786], ["Ta", 0.4251, 0.0001, 0.3122], ["O", 0.824, 0.9392, 0.4202], ["Ta", 0.8065, 0.8292, 0.7848], ["O", 0.738, 0.9685, 0.7891], ["Ta", 0.2334, 0.7437, 0.8084], ["O", 0.3085, 0.0824, 0.3378], ["O", 0.3171, 0.8116, 0.3394], ["O", 0.0661, 0.5634, 0.8257], ["Ta", 0.0402, 0.529, 0.3123], ["O", 0.0928, 0.47, 0.7536], ["O", 0.5304, 0.0323, 0.3747], ["Ta", 0.3215, 0.6475, 0.5426], ["O", 0.7885, 0.7306, 0.6133], ["O", 0.0949, 0.21, 0.553], ["O", 0.4357, 0.8802, 0.649], ["O", 0.3938, 0.3469, 0.713], ["B", 0.4639, 0.2997, 0.6856], ["O", 0.4007, 0.9267, 0.7882], ["O", 0.2435, 0.8548, 0.8587], ["Ta", 0.7186, 0.1851, 0.27], ["O", 0.3571, 0.6682, 0.8131], ["O", 0.901, 0.5749, 0.3415], ["O", 0.1165, 0.6695, 0.2671], ["Ta", 0.7664, 0.4901, 0.489], ["O", 0.6882, 0.3005, 0.5076], ["O", 0.5533, 0.6375, 0.7981], ["O", 0.2789, 0.0909, 0.7441], ["B", 0.3552, 0.2705, 0.6045], ["O", 0.7571, 0.9842, 0.4944], ["O", 0.7041, 0.2094, 0.2046], ["Ta", 0.1443, 0.1136, 0.5091], ["O", 0.6751, 0.1917, 0.6564], ["O", 0.764, 0.1256, 0.3454], ["O", 0.7945, 0.1027, 0.8732], ["O", 0.4235, 0.582, 0.5065], ["O", 0.8404, 0.0986, 0.2733], ["O", 0.8836, 0.1817, 0.7255], ["O", 0.007, 0.9106, 0.676], ["O", 0.8788, 0.3701, 0.2863], ["O", 0.803, 0.5959, 0.5489], ["B", 0.6157, 0.5522, 0.7922], ["B", 0.5389, 0.5652, 0.5169], ["Ta", 0.7539, 0.1428, 0.7878], ["O", 0.6385, 0.1347, 0.7374], ["O", 0.5614, 0.9834, 0.275], ["O", 0.3054, 0.7829, 0.4224], ["Ta", 0.1409, 0.9209, 0.7227], ["Ta", 0.7827, 0.1348, 0.6201], ["B", 0.8314, 0.0647, 0.3194], ["O", 0.2153, 0.223, 0.4591], ["B", 0.4085, 0.5801, 0.8049], ["O", 0.7257, 0.1469, 0.4264], ["O", 0.6056, 0.6297, 0.559], ["O", 0.7139, 0.3969, 0.4211], ["B", 0.2296, 0.3921, 0.3355], ["B", 0.0001, 0.4193, 0.5065], ["O", 0.6593, 0.9116, 0.6346], ["O", 0.9162, 0.3176, 0.8075], ["O", 0.5749, 0.2041, 0.3003], ["O", 0.3224, 0.4384, 0.8024], ["O", 0.2618, 0.7594, 0.5152], ["O", 0.9183, 0.2783, 0.4991], ["O", 0.1377, 0.3299, 0.6651], ["O", 0.3921, 0.7347, 0.2195], ["O", 0.6068, 0.5554, 0.3629], ["O", 0.8792, 0.9843, 0.339], ["O", 0.5415, 0.4114, 0.7935], ["Ta", 0.4236, 0.0425, 0.84], ["O", 0.5083, 0.0157, 0.4879], ["B", 0.3417, 0.9218, 0.6378], ["O", 0.9126, 0.0653, 0.6339], ["O", 0.1328, 0.7996, 0.1983], ["O", 0.7565, 0.6329, 0.7846], ["O", 0.42, 0.3352, 0.3882], ["B", 0.6264, 0.2033, 0.6995], ["Ta", 0.3284, 0.9161, 0.4672], ["O", 0.751, 0.8228, 0.7158], ["Ta", 0.7684, 0.5543, 0.3865], ["B", 0.5215, 0.8568, 0.6195], ["O", 0.9432, 0.3114, 0.6067], ["O", 0.3517, 0.1665, 0.8308], ["Ta", 0.1386, 0.3656, 0.5965], ["B", 0.2974, 0.0344, 0.5639], ["O", 0.9663, 0.9744, 0.4901], ["Ta", 0.8284, 0.8767, 0.6559], ["O", 0.4752, 0.7907, 0.5775], ["O", 0.8265, 0.8541, 0.8513], ["O", 0.2909, 0.0375, 0.4335], ["O", 0.3722, 0.4885, 0.3412], ["B", 0.9216, 0.9777, 0.3842], ["Ta", 0.2498, 0.153, 0.3856], ["B", 0.1858, 0.7989, 0.242], ["O", 0.5845, 0.4945, 0.4904], ["O", 0.9923, 0.9071, 0.7683], ["O", 0.1418, 0.217, 0.7656], ["Ta", 0.0718, 0.3021, 0.7264], ["O", 0.2452, 0.564, 0.6037], ["O", 0.2887, 0.9195, 0.2606], ["O", 0.4316, 0.256, 0.6395], ["O", 0.6174, 0.1577, 0.8264], ["O", 0.1379, 0.7679, 0.7556], ["O", 0.1332, 0.6031, 0.374], ["O", 0.0536, 0.0053, 0.392], ["O", 0.226, 0.979, 0.5219], ["B", 0.8468, 0.9634, 0.4678], ["O", 0.2493, 0.9142, 0.6705], ["B", 0.464, 0.458, 0.3645], ["O", 0.1497, 0.437, 0.3114], ["O", 0.5672, 0.2851, 0.7072], ["O", 0.3464, 0.974, 0.5929], ["H", 0.6739, 0.1392, 0.18], ["H", 0.3869, 0.6597, 0.2388], ["H", 0.4612, 0.8194, 0.2358], ["H", 0.0588, 0.7073, 0.1894], ["H", 0.4195, 0.9468, 0.9221], ["H", 0.8128, 0.9194, 0.8703], ["H", 0.7092, 0.0831, 0.8902], ["H", 0.8684, 0.1864, 0.8881]]}, "definitions": "The barrier for holes is the channel's valence edge less the insulator's, and that for electrons is the insulator's conduction edge less the channel's. By our own rule, the glass's valence edge passes over one filled level for every 20 anions, which in oxides usually puts it 0.2 to 0.7 eV under the highest, and with nitrogen can put it further. Its conduction edge passes over up to as many empty levels that are spread over fewer than ten atoms.", "run_times": ["r²SCAN and HSE06 on the channel in our DFT code, 2 runs (3 to 12 atoms): 22 to 28 s each on 16 vCPUs (AMD EPYC, Intel Xeon).", "melt, quench and vibrations of the glass with PET-MAD, 6 runs (108 atoms): 2,777 to 2,928 s each on 4 vCPUs (AMD EPYC).", "r²SCAN relaxation of the glass in our DFT code, 6 runs (108 atoms): 196 to 463 s each on 16 vCPUs (AMD EPYC).", "levels of the glass in our DFT code, once with HSE06 and twice with dielectric-dependent PBE0, 6 runs (108 atoms): 207 to 938 s each on 16 vCPUs (AMD EPYC).", "melt and quench of the film with PET-MAD, 16 runs (132 atoms): 1,993 to 2,353 s each on 4 vCPUs (AMD EPYC).", "relaxation of the sheet on the film with PET-MAD and D3, 16 runs (168 atoms): 502 to 789 s each on 4 vCPUs (AMD EPYC).", "r²SCAN+rVV10 relaxation of the stack in our DFT code, 16 runs (168 atoms): 70 to 147 s each on 16 vCPUs (AMD EPYC, Intel Xeon)."]}